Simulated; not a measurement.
{"formula": "Au2TcBr6", "space_group": "C2/c", "property": "relaxed structure and formation energy", "method": {"name": "r²SCAN+rVV10", "program": "our DFT code", "known_error": "On crystals of molecules or chains in our tests, it missed measured formation enthalpies by 0.07 eV per atom and volumes by 3% on average. Its competing phases and elements may have used any of our builds. Put on one zero, their energies agreed within 0.13 meV per atom in nine of ten, but about one magnetic run in fifty ended in another state."}, "notes": ["The values with spin–orbit coupling rest on a further run, with no atom moved and the spins started along c. All the others leave it out. In our tests on six compounds, our DFT code and VASP differed by 0.01 eV per atom on average in the coupling's effect on the formation energy.", "The hull is built from a list of measured and predicted phases of these elements, in the same method. Most of those were relaxed by a learned potential and then loosely by DFT, which in a few left the potential's cell as it was.", "In our tests the cohesive energies of 22 transition metals missed by 0.4 eV per atom on average, and a compound carries its elements' errors in proportion.", "The density takes Tc's mass number as 98.", "A label such as Br1 counts that element's sites, in the structure's order.", "The formation energy is relative to fcc Au, hcp Tc and solid Br₂.", "Our list of phases has no other structure of this formula, so none was compared.", "Technetium has no stable isotope, so this crystal is radioactive.", "Its gap is called direct or indirect in the zone of the magnetic cell, which is twice as large as the crystal's primitive cell and folds its bands.", "Without a U, the gap in r²SCAN+rVV10 of a compound with moments on an open d shell can be several times too narrow.", "r²SCAN+rVV10 can choose the wrong magnetic order, or give one to a crystal that really has none."], "structure": {"cell": {"a": 12.769, "b": 13.068, "c": 6.244, "beta": 90.98}, "sites": [["Au", "8f", 0.1147, 0.0018, 0.3253], ["Tc", "4e", 0, 0.4184, 0.25], ["Br", "8f", 0.1125, 0.4344, 0.5849], ["Br", "8f", 0.1178, 0.2944, 0.0999], ["Br", "8f", 0.1247, 0.1434, 0.5801]], "relaxed_in": "r²SCAN+rVV10", "before_relaxation": {"source": "a calculated one from the Alexandria database", "space_group": "C2/c", "cell": {"a": 14.15, "b": 15.113, "c": 6.371, "beta": 95.97}, "sites": [["Au", "8f", 0.11, 0.0004, 0.2888], ["Tc", "4e", 0, 0.4283, 0.25], ["Br", "8f", 0.1022, 0.4435, 0.6018], ["Br", "8f", 0.108, 0.3193, 0.1303], ["Br", "8f", 0.1183, 0.1242, 0.5418]]}}, "values": {"formation_energy_eV_per_atom": -0.323, "energy_above_hull_meV_per_atom": 42, "cohesive_energy_eV_per_atom": 2.9, "band_gap_eV": 0.75, "gap_is_direct": false, "least_direct_gap_eV": 0.76, "density_g_per_cm3": 6.19, "volume_Å3_per_atom": 28.94, "magnetic_order": "antiferromagnetic", "kind_of_order_is_decided_in_this_method": true, "net_moment_μB_per_formula_unit": 0.0, "formation_energy_with_spin_orbit_eV_per_atom": -0.307, "band_gap_with_spin_orbit_eV": 0.67, "dimensions_of_bonding": 1, "is_polar": false, "nearest_neighbours_Å": {"Tc–Br": 2.41, "Au–Br": 2.44}, "neighbours": {"Au": "2 Br at 2.44 Å (174° apart) and 3 Au (1 at 3.06 and 2 at 3.12 Å)", "Tc": "6 Br (2 at 2.41, 2 at 2.53 and 2 at 2.62 Å) [TcBr₆ octahedron, angles 86 to 96°]", "Br1": "2 Tc at 2.53 and 2.62 Å (94° apart)", "Br2": "1 Tc at 2.41 Å", "Br3": "2 Au at 2.44 Å (79° apart)"}, "shortest_distances_of_other_pairs_Å": {"Tc–Tc": 3.78}, "lowest_mixture_of_other_formulas": [{"formula": "TcBr4", "space_group": "Pbca", "share_of_atoms": 0.556, "formation_energy_eV_per_atom": -0.566, "structure_is_from": "the Materials Project"}, {"formula": "AuBr3", "space_group": "P2_1/c", "share_of_atoms": 0.296, "formation_energy_eV_per_atom": -0.172, "structure_is_from": "the Materials Project"}, {"formula": "Au", "share_of_atoms": 0.148}], "energy_above_that_mixture_meV_per_atom": 42}, "notes_on_the_results": {"notes": ["DFT reaches this structure both by itself and after a learned potential has taken the relaxation's first steps. No distortion of lower symmetry was looked for, except any that an order of spins or orbitals brings, so the crystal may be unstable against one.", "Through its 6 Br, Tc shares edges with 2 Tc. That count leaves out Au.", "The strongest bonds, judged by their lengths, form chains, and the shortest contact between those is Br–Br at 3.59 Å."]}, "run_times": {"relaxation_and_ground_state": ["The learned potential PET-MAD, first guess at the structure, which DFT may not use (18 atoms): 19 s on 4 vCPUs (AMD EPYC).", "Our DFT code, r²SCAN+rVV10 single point, 23 runs: from 9 s (18 atoms, 40 k-points, light settings) to 96 s (36 atoms, 24 k-points, spin-polarised, light settings) on 16 vCPUs (Intel Xeon), summing to 14 min.", "Our DFT code, r²SCAN+rVV10 relaxation, 7 runs (spin-polarised): from 20 s (18 atoms, 72 k-points, 2 steps) to 3.2 min (36 atoms, 48 k-points, 5 steps) on 16 vCPUs (Intel Xeon), summing to 6.1 min.", "Our DFT code, r²SCAN+rVV10 single point with band energies, 4 runs (36 atoms, spin-polarised): from 2.4 min (48 k-points, bands at 15 k-points) to 5.8 min (48 k-points, bands at 107 k-points) on 16 vCPUs (Intel Xeon), summing to 13 min.", "Our DFT code, r²SCAN+rVV10+SOC single point with band energies (36 atoms, 18 k-points, bands at 13 k-points): 3.7 min on 16 vCPUs (Intel Xeon).", "Together these used 9.9 vCPU-hours."]}}